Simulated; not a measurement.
{"formula": "Pt2RhIn", "space_group": "I-4m2", "property": "electric field gradients and quadrupole couplings", "method": {"name": "r²SCAN", "program": "dft", "known_error": "These runs use the DFT code's usual PAW data, as the ground state did."}, "notes": ["The gradients are for atoms at rest. Vzz is the tensor's principal value of largest size. A coupling is the size of eQVzz/h, for the isotope's tabulated quadrupole moment Q (Stone, IAEA, INDC(NDS)-0833, 2021). A site's number counts its element's sites in the structure's order.", "Spin–orbit coupling is left out, which can move the gradients at and beside Pt and In. In our tests it moved some heavy elements' by next to nothing, and Bi's in Bi₂Se₃ by over half.", "The gradients are those of the magnetic state, whose order, uneven filling of the orbitals or slight distortion can give a site a gradient or an asymmetry that the structure's symmetry forbids. Where it makes a site's atoms differ, the largest is given. An NQR line leaves out the hyperfine field of that order, which would split it."], "caution": "Some of these results are doubtful; see the notes after them.", "structure": {"cell": {"a": 4.071, "c": 7.687}, "sites": [["Pt", "2a", 0, 0, 0], ["Pt", "2c", 0, 0.5, 0.25], ["Rh", "2b", 0, 0, 0.5], ["In", "2d", 0, 0.5, 0.75]], "relaxed_in": "r²SCAN", "starting_structure": "a calculated one from the Alexandria database"}, "values": {"sites": {"Pt1": {"Vzz_1e21_V_per_m2": 8.51, "asymmetry": 0.0, "Vzz_axis": "along c"}, "Pt2": {"Vzz_1e21_V_per_m2": -2.56, "asymmetry": 0.0, "Vzz_axis": "along c"}, "Rh": {"Vzz_1e21_V_per_m2": 0.64, "asymmetry": 0.0}, "In": {"Vzz_1e21_V_per_m2": -2.04, "asymmetry": 0.0, "isotope": "115In", "quadrupole_coupling_size_MHz": 38.1, "highest_NQR_line_MHz": 6.34}}}, "ground_state": {"method": "r²SCAN", "program": "dft", "energy_above_hull_meV_per_atom": 78, "magnetic_order": "ferromagnetic"}, "notes_on_the_results": {"notes": ["By Löwdin's projections in the DFT code, Pt1's d orbitals hold 9.04 electrons, and dxy + dx²−y² − (dxz + dyz)/2 − dz² is −0.02, with z along the axis of Vzz; Pt2's d orbitals hold 8.98 electrons, and dxy + dx²−y² − (dxz + dyz)/2 − dz² is +0.06, with z along the axis of Vzz. These counts move charge from anions to cations, so they compare only between sites with like neighbours, and to about 0.03 electron. A positive imbalance makes Vzz more positive, but uneven p orbitals, which aren't counted, often outweigh it.", "The gradient at Pt1 and Pt2 is what is left of large parts that cancel.", "At Rh and In, a coarser mesh of k-points may change the gradient by up to a quarter, or by 0.04 × 10²¹ V/m² where it is small.", "We haven't compared a gradient at Pt1 and Pt2 with measurement, so the known error doesn't cover it.", "The remaining notes are on the crystal's structure and ground state.", "DFT often gives a metal weak moments that the real one lacks, so this one's may not be real.", "The moments vanish in a run with spin–orbit coupling, so the magnetic order that is given may exist only without it."]}, "run_times": {"this_property": ["r²SCAN single point with electric field gradients (4 atoms, 16,000 k-points, spin-polarised): 92 s on 16 vCPUs (Intel Xeon).", "r²SCAN single point with electric field gradients on a coarser k-mesh as a check (4 atoms, 6,400 k-points, spin-polarised): 4.6 min on 4 vCPUs (Intel Xeon).", "r²SCAN single point (4 atoms, 3,456 k-points, spin-polarised): 2.3 min on 4 vCPUs (Intel Xeon).", "Together these used 52 vCPU-minutes."]}}